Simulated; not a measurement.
{"formula": "Y5CuW8O32", "space_group": "C2", "property": "refractive index and optical absorption", "method": {"name": "r²SCAN by independent particles, moved to HSE06's gap, without excitons, local fields, phonons or spin–orbit coupling", "program": "dft", "known_error": "In our tests on 54 crystals with direct gaps over 1.2 eV, it missed the refractive index measured below the gap by 3% on average, while Abbe numbers were about a quarter too high, and absorption near the edge was often only half the measured."}, "notes": ["The onsets share the error of HSE06's gap. In our tests on nine compounds of Cu with an early transition metal, HSE06 was usually too wide, by 0.3 eV on average, and in two such oxides of Ag it was within 0.25.", "The remaining notes are on the crystal's structure and ground state.", "r²SCAN puts Cu's and Ag's filled d levels too high, so such a compound's gap is typically 0.8 to 1.5 eV too narrow, and can close."], "caution": "Some of these results are doubtful; see the notes after them.", "structure": {"cell": {"a": 19.16, "b": 5.624, "c": 11.405, "beta": 111.24}, "sites": [["Y", "2a", 0, 0, 0], ["Y", "4c", 0.1445, 0.404, 0.2067], ["Y", "4c", 0.1504, 0.0424, 0.7069], ["Cu", "2b", 0, 0.3801, 0.5], ["W", "4c", 0.0563, 0.5203, 0.8334], ["W", "4c", 0.0572, 0.906, 0.3505], ["W", "4c", 0.1858, 0.8474, 0.0332], ["W", "4c", 0.1897, 0.5876, 0.5403], ["O", "4c", 0.012, 0.3334, 0.133], ["O", "4c", 0.0136, 0.5886, 0.6631], ["O", "4c", 0.0174, 0.0792, 0.6348], ["O", "4c", 0.0171, 0.8129, 0.1759], ["O", "4c", 0.099, 0.6102, 0.0159], ["O", "4c", 0.1071, 0.8453, 0.524], ["O", "4c", 0.1165, 0.1209, 0.3259], ["O", "4c", 0.123, 0.3104, 0.8311], ["O", "4c", 0.128, 0.0724, 0.0702], ["O", "4c", 0.1324, 0.6214, 0.3619], ["O", "4c", 0.1319, 0.8034, 0.8544], ["O", "4c", 0.1345, 0.3725, 0.5824], ["O", "4c", 0.229, 0.6992, 0.1872], ["O", "4c", 0.2364, 0.7479, 0.6933], ["O", "4c", 0.2437, 0.8971, 0.4835], ["O", "4c", 0.2471, 0.5428, 0.9874]], "relaxed_in": "r²SCAN", "starting_structure": "a guess, made by putting other elements into another crystal's structure, and relaxing or resizing it with learned potentials"}, "values": {"refractive_index_at_long_wavelengths": 2.2, "electronic_permittivity": 4.82, "refractive_index_at_589_nm": 2.32, "refractive_index_at_589_nm_by_polarisation": {"at 44° from a": 2.27, "along b": 2.28, "at 23° from c": 2.41}, "birefringence_at_long_wavelengths": 0.097, "birefringence_at_589_nm": 0.136, "abbe_number": null, "onset_of_direct_absorption_at_1_per_μm_eV": 2.31, "onset_above_band_gap_eV": 0.37, "onset_of_direct_absorption_at_10_per_μm_eV": 2.89, "direct_absorption_at_589_nm_per_μm": 0.42, "efficiency_of_an_ideal_solar_cell_0.5_μm_thick_by_direct_absorption_percent": 15.7}, "ground_state": {"method": "r²SCAN", "program": "dft", "energy_above_hull_meV_per_atom": 0, "magnetic_order": "none"}, "notes_on_the_results": {"notes": ["Every transition is moved up by 1.04 eV, which makes the least direct gap 1.95 eV, as in HSE06. That is also its band gap.", "The transition across r²SCAN's least direct gap, at Γ, is forbidden or nearly so: its Kane energy 2|p|²/m is under 0.01 eV. No transition at that point up to 3.0 eV higher has a mean Kane energy of 1 eV.", "Direct absorption that is under 1 per μm, but can still matter in a thick piece, begins at the least direct gap of 1.95 eV.", "Some polarisation reaches 1 per μm at 2.02 eV, and at 2.52 eV all of them do, a spread of 0.50 eV. The first polarisation lies at 40° from c and the last at 46° from c, 6° apart. In between, the strongest absorption falls back to 0.70 per μm, at 2.18 eV.", "Up to 9 eV, the mean ε₂, smoothed by 0.1 eV, has peaks of 1.5 at 2.9 eV and 7.3 at 6.7 eV.", "Light of 589 nm lies above the direct gap, so the index there is the real part of a complex one, which we haven't tested and which can change fast with the wavelength. The mean index rises by 0.1293 from 656 to 486 nm, for an Abbe number of 10.2, which doesn't count, since the crystal absorbs at or near those wavelengths.", "Sunlight (AM1.5G) offers 15.8 mA/cm² above the band gap of 1.95 eV, of which a film 500 nm thick on a mirror, with no reflection at its front, absorbs 10.4. With only the radiative loss of a perfect absorber with that gap, a film's efficiency would be 15.7%. That is as uncertain as the absorption near the edge.", "The shift exceeds the gap that it corrects, so the strength of the absorption near the edge is uncertain. If p, d or f levels of W form a band edge, spin–orbit coupling mixes them, which can brighten a weak or forbidden transition, though not one that parity forbids, and can shrink the spread between polarisations.", "Spin–orbit coupling, which is left out, narrows the least direct gap by 0.06 eV, and may move the onsets by as much."]}, "run_times": {"this_property": ["HSE06 single point with band energies (46 atoms, 36 k-points, bands at 4 k-points): 2.7 min on 32 vCPUs (Intel Xeon).", "r²SCAN single point with independent-particle optics (46 atoms, 60 k-points, 381 bands, k·p interpolation between the k-points): 4.0 min on 16 vCPUs (Intel Xeon).", "r²SCAN single point with independent-particle optics (46 atoms, 60 k-points, 1 k-point for the optics, 123 empty bands): 42 s on 16 vCPUs (AMD EPYC).", "Together these used 2.7 vCPU-hours."]}}